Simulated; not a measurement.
{"material": "amorphous Hf₀.₆Be₀.₄O₁.₆ on GaN", "family": "amorphous insulators on GaN and silicon carbide", "design": {"channel": "GaN", "host": "Hf", "guest": "Be", "share": 0.4, "nitrogen": 0}, "what": "one periodic stack of amorphous Hf₀.₆Be₀.₄O₁.₆ and GaN(0001), with two interfaces", "formula": "Be18Ga120Hf27H18N120O81", "method": "Quenched from the melt with the learned potential PET-MAD, and partly relaxed in r²SCAN with the channel's inner planes held. The barriers use this stack's line-up, HSE06 edges for the channel, and dielectric-dependent PBE0 edges for the vibrating glass. The channel is two mirrored halves, whose backs are capped with hydrogen and face each other across a gap.", "check_against_measurements": {"summary": "Barriers for holes were compared with 18 photoemission values from three groups, mostly of simple oxides on GaN. A change of insulator within one group's values was 0.63 eV off, against 1.03 eV for predicting no change, but among the metal oxides alone it was hardly better than predicting no change. Barriers for electrons failed the same check (1.6 eV off, no better than no change), and oxynitrides, the interface's own dipole and the other properties are unchecked.", "properties": {"barrier for holes": {"bar": "missed, with an error in a change of 0.63 eV, where 0.5 was allowed and predicting no change gives 1.03", "least_change_taken_as_resolved": "0.65 eV"}}, "failed": {"barrier for electrons": "an error in a change of 1.63 eV, against a bar of 0.50 and 1.60 for predicting no change"}}, "known_limit": "Against 12 measured cases on GaN and SiC, ten of this method's conduction edges were within about 0.8 eV, as often high as low. MgO's was about 3 eV too low, and that of an oxide of Al and Ti 1.5 eV too high. So a change in the barrier for electrons between insulators was no better than predicting none.", "caveats": ["By our own rule, a cell is partly crystallised if its cations' strongest Bragg peak is over half a perfect crystal's. Glassy ones have 0.15 to 0.4 of it, and some lie between.", "The hybrid's gaps of these glasses can miss those of real films by about 2 eV either way. Silica's is 9.9 eV against a measured 8.9 (Afanas'ev and Stesmans, 2000), and MgO's barriers on GaN are 2.3 eV for holes and 0.1 for electrons, against a measured 1.2 and 2.8 (Supardan and colleagues, 2019)."], "against_photoemission": "This very pair wasn't compared. In the check's HfO₂ on GaN, the barrier for holes is 0.31 eV above the median of 2 series of measurements (whose values span 1.3 eV). This design may miss by another amount.", "quench_ps": 13.8, "partly_crystallised": false, "strongest_bragg_peak_of_the_cations": 0.201, "barriers_ev": {"electrons": 2.239, "holes": 0.929}, "r2scan_gap_at_one_k_point_ev": 2.243, "largest_force_left_ev_angstrom": 0.114, "structure_from_learned_potential": {"lattice_angstrom": [[9.567, 5.524, 0.0], [-9.567, 5.524, 0.0], [0.0, 0.0, 45.242]], "sites_fractional": [["Ga", 0.0026, 0.4997, 0.618], ["Ga", 0.1671, 0.8338, 0.6188], ["Ga", 0.0022, 0.0007, 0.6198], ["Ga", 0.1616, 0.3332, 0.619], ["Ga", 0.3343, 0.6672, 0.6194], ["Ga", 0.3295, 0.1753, 0.6217], ["Ga", 0.5026, 0.5012, 0.6215], ["Ga", 0.6645, 0.8282, 0.6215], ["Ga", 0.5007, 0.0009, 0.6201], ["Ga", 0.6672, 0.3337, 0.6122], ["Ga", 0.8313, 0.6666, 0.6209], ["Ga", 0.8369, 0.1719, 0.6211], ["N", 0.1673, 0.6679, 0.6048], ["N", 0.3339, 0.0067, 0.6077], ["N", 0.1648, 0.1675, 0.6046], ["N", 0.3346, 0.4987, 0.6068], ["N", 0.5028, 0.8357, 0.6058], ["N", 0.4997, 0.3335, 0.6059], ["N", 0.6668, 0.6644, 0.6055], ["N", 0.8321, 0.0005, 0.608], ["N", 0.6671, 0.1662, 0.6055], ["N", 0.8343, 0.5019, 0.6056], ["N", 0.9978, 0.8311, 0.6061], ["N", 0.997, 0.3337, 0.604], ["Ga", 0.1673, 0.6671, 0.5622], ["Ga", 0.3336, 0.0016, 0.5635], ["Ga", 0.1663, 0.1666, 0.5624], ["Ga", 0.3336, 0.4997, 0.5632], ["Ga", 0.5009, 0.8334, 0.5629], ["Ga", 0.4977, 0.3333, 0.5621], ["Ga", 0.6666, 0.6664, 0.5629], ["Ga", 0.833, 0.9997, 0.5637], ["Ga", 0.667, 0.1647, 0.5619], ["Ga", 0.8353, 0.5024, 0.5618], ["Ga", 0.9995, 0.8332, 0.5628], ["Ga", 0.9996, 0.3328, 0.5619], ["N", 0.0, 0.5, 0.5486], ["N", 0.1667, 0.8333, 0.5486], ["N", 0.0, 0.0, 0.5486], ["N", 0.1667, 0.3333, 0.5486], ["N", 0.3333, 0.6667, 0.5486], ["N", 0.3333, 0.1667, 0.5486], ["N", 0.5, 0.5, 0.5486], ["N", 0.6667, 0.8333, 0.5486], ["N", 0.5, 0.0, 0.5486], ["N", 0.6667, 0.3333, 0.5486], ["N", 0.8333, 0.6667, 0.5486], ["N", 0.8333, 0.1667, 0.5486], ["Ga", 0.0, 0.5, 0.5053], ["Ga", 0.1667, 0.8333, 0.5053], ["Ga", 0.0, 0.0, 0.5053], ["Ga", 0.1667, 0.3333, 0.5053], ["Ga", 0.3333, 0.6667, 0.5053], ["Ga", 0.3333, 0.1667, 0.5053], ["Ga", 0.5, 0.5, 0.5053], ["Ga", 0.6667, 0.8333, 0.5053], ["Ga", 0.5, 0.0, 0.5053], ["Ga", 0.6667, 0.3333, 0.5053], ["Ga", 0.8333, 0.6667, 0.5053], ["Ga", 0.8333, 0.1667, 0.5053], ["N", 0.1667, 0.6667, 0.4912], ["N", 0.3333, 1.0, 0.4912], ["N", 0.1667, 0.1667, 0.4912], ["N", 0.3333, 0.5, 0.4912], ["N", 0.5, 0.8333, 0.4912], ["N", 0.5, 0.3333, 0.4912], ["N", 0.6667, 0.6667, 0.4912], ["N", 0.8333, 1.0, 0.4912], ["N", 0.6667, 0.1667, 0.4912], ["N", 0.8333, 0.5, 0.4912], ["N", 0.0, 0.8333, 0.4912], ["N", 1.0, 0.3333, 0.4912], ["Ga", 0.1667, 0.6667, 0.4479], ["Ga", 0.3333, 1.0, 0.4479], ["Ga", 0.1667, 0.1667, 0.4479], ["Ga", 0.3333, 0.5, 0.4479], ["Ga", 0.5, 0.8333, 0.4479], ["Ga", 0.5, 0.3333, 0.4479], ["Ga", 0.6667, 0.6667, 0.4479], ["Ga", 0.8333, 1.0, 0.4479], ["Ga", 0.6667, 0.1667, 0.4479], ["Ga", 0.8333, 0.5, 0.4479], ["Ga", 0.0, 0.8333, 0.4479], ["Ga", 1.0, 0.3333, 0.4479], ["N", 0.0, 0.5, 0.4338], ["N", 0.1667, 0.8333, 0.4338], ["N", 0.0, 0.0, 0.4338], ["N", 0.1667, 0.3333, 0.4338], ["N", 0.3333, 0.6667, 0.4338], ["N", 0.3333, 0.1667, 0.4338], ["N", 0.5, 0.5, 0.4338], ["N", 0.6667, 0.8333, 0.4338], ["N", 0.5, 0.0, 0.4338], ["N", 0.6667, 0.3333, 0.4338], ["N", 0.8333, 0.6667, 0.4338], ["N", 0.8333, 0.1667, 0.4338], ["Ga", 0.0, 0.5, 0.3905], ["Ga", 0.1667, 0.8333, 0.3905], ["Ga", 0.0, 0.0, 0.3905], ["Ga", 0.1667, 0.3333, 0.3905], ["Ga", 0.3333, 0.6667, 0.3905], ["Ga", 0.3333, 0.1667, 0.3905], ["Ga", 0.5, 0.5, 0.3905], ["Ga", 0.6667, 0.8333, 0.3905], ["Ga", 0.5, 0.0, 0.3905], ["Ga", 0.6667, 0.3333, 0.3905], ["Ga", 0.8333, 0.6667, 0.3905], ["Ga", 0.8333, 0.1667, 0.3905], ["N", 0.1667, 0.6667, 0.3764], ["N", 0.3333, 1.0, 0.3764], ["N", 0.1667, 0.1667, 0.3764], ["N", 0.3333, 0.5, 0.3764], ["N", 0.5, 0.8333, 0.3764], ["N", 0.5, 0.3333, 0.3764], ["N", 0.6667, 0.6667, 0.3764], ["N", 0.8333, 1.0, 0.3764], ["N", 0.6667, 0.1667, 0.3764], ["N", 0.8333, 0.5, 0.3764], ["N", 0.0, 0.8333, 0.3764], ["N", 1.0, 0.3333, 0.3764], ["H", 0.3333, 1.0, 0.3538], ["H", 0.1667, 0.1667, 0.3538], ["H", 0.3333, 0.5, 0.3538], ["H", 0.5, 0.8333, 0.3538], ["H", 0.6667, 0.6667, 0.3538], ["H", 0.6667, 0.1667, 0.3538], ["H", 0.8333, 0.5, 0.3538], ["H", 0.0, 0.8333, 0.3538], ["H", 1.0, 0.3333, 0.3538], ["Ga", 0.9988, 0.5033, 0.0014], ["Ga", 0.1752, 0.8415, 0.999], ["Ga", 0.9975, 0.0013, 0.9986], ["Ga", 0.1651, 0.335, 0.0007], ["Ga", 0.3348, 0.6729, 0.9995], ["Ga", 0.3331, 0.1723, 0.002], ["Ga", 0.5, 0.5017, 0.9995], ["Ga", 0.6673, 0.8318, 0.0], ["Ga", 0.5064, 0.0155, 0.0013], ["Ga", 0.6708, 0.3384, 0.0028], ["Ga", 0.8364, 0.666, 0.9983], ["Ga", 0.834, 0.1702, 0.001], ["N", 0.1692, 0.6723, 0.0136], ["N", 0.3351, 0.0064, 0.0156], ["N", 0.1629, 0.1674, 0.0141], ["N", 0.333, 0.5047, 0.0138], ["N", 0.5021, 0.8408, 0.0125], ["N", 0.5009, 0.3372, 0.0146], ["N", 0.6691, 0.6649, 0.014], ["N", 0.8318, 0.9995, 0.0142], ["N", 0.6725, 0.1737, 0.0163], ["N", 0.8368, 0.5062, 0.0158], ["N", 0.0037, 0.8364, 0.0121], ["N", 0.0018, 0.3378, 0.0149], ["Ga", 0.1673, 0.6677, 0.0571], ["Ga", 0.3333, 0.0004, 0.0579], ["Ga", 0.1655, 0.1662, 0.0574], ["Ga", 0.3335, 0.5007, 0.0571], ["Ga", 0.5005, 0.8343, 0.0568], ["Ga", 0.5002, 0.3341, 0.0577], ["Ga", 0.6674, 0.6659, 0.0571], ["Ga", 0.8333, 0.9997, 0.0572], ["Ga", 0.6677, 0.1674, 0.0584], ["Ga", 0.8341, 0.5015, 0.0581], ["Ga", 0.0005, 0.8336, 0.0563], ["Ga", 0.0002, 0.3339, 0.0577], ["N", 0.0, 0.5, 0.0716], ["N", 0.1667, 0.8333, 0.0716], ["N", 0.0, 0.0, 0.0716], ["N", 0.1667, 0.3333, 0.0716], ["N", 0.3333, 0.6667, 0.0716], ["N", 0.3333, 0.1667, 0.0716], ["N", 0.5, 0.5, 0.0716], ["N", 0.6667, 0.8333, 0.0716], ["N", 0.5, 0.0, 0.0716], ["N", 0.6667, 0.3333, 0.0716], ["N", 0.8333, 0.6667, 0.0716], ["N", 0.8333, 0.1667, 0.0716], ["Ga", 0.0, 0.5, 0.1148], ["Ga", 0.1667, 0.8333, 0.1148], ["Ga", 0.0, 0.0, 0.1148], ["Ga", 0.1667, 0.3333, 0.1148], ["Ga", 0.3333, 0.6667, 0.1148], ["Ga", 0.3333, 0.1667, 0.1148], ["Ga", 0.5, 0.5, 0.1148], ["Ga", 0.6667, 0.8333, 0.1148], ["Ga", 0.5, 0.0, 0.1148], ["Ga", 0.6667, 0.3333, 0.1148], ["Ga", 0.8333, 0.6667, 0.1148], ["Ga", 0.8333, 0.1667, 0.1148], ["N", 0.1667, 0.6667, 0.129], ["N", 0.3333, 1.0, 0.129], ["N", 0.1667, 0.1667, 0.129], ["N", 0.3333, 0.5, 0.129], ["N", 0.5, 0.8333, 0.129], ["N", 0.5, 0.3333, 0.129], ["N", 0.6667, 0.6667, 0.129], ["N", 0.8333, 1.0, 0.129], ["N", 0.6667, 0.1667, 0.129], ["N", 0.8333, 0.5, 0.129], ["N", 0.0, 0.8333, 0.129], ["N", 1.0, 0.3333, 0.129], ["Ga", 0.1667, 0.6667, 0.1722], ["Ga", 0.3333, 1.0, 0.1722], ["Ga", 0.1667, 0.1667, 0.1722], ["Ga", 0.3333, 0.5, 0.1722], ["Ga", 0.5, 0.8333, 0.1722], ["Ga", 0.5, 0.3333, 0.1722], ["Ga", 0.6667, 0.6667, 0.1722], ["Ga", 0.8333, 1.0, 0.1722], ["Ga", 0.6667, 0.1667, 0.1722], ["Ga", 0.8333, 0.5, 0.1722], ["Ga", 0.0, 0.8333, 0.1722], ["Ga", 1.0, 0.3333, 0.1722], ["N", 0.0, 0.5, 0.1864], ["N", 0.1667, 0.8333, 0.1864], ["N", 0.0, 0.0, 0.1864], ["N", 0.1667, 0.3333, 0.1864], ["N", 0.3333, 0.6667, 0.1864], ["N", 0.3333, 0.1667, 0.1864], ["N", 0.5, 0.5, 0.1864], ["N", 0.6667, 0.8333, 0.1864], ["N", 0.5, 0.0, 0.1864], ["N", 0.6667, 0.3333, 0.1864], ["N", 0.8333, 0.6667, 0.1864], ["N", 0.8333, 0.1667, 0.1864], ["Ga", 0.0, 0.5, 0.2296], ["Ga", 0.1667, 0.8333, 0.2296], ["Ga", 0.0, 0.0, 0.2296], ["Ga", 0.1667, 0.3333, 0.2296], ["Ga", 0.3333, 0.6667, 0.2296], ["Ga", 0.3333, 0.1667, 0.2296], ["Ga", 0.5, 0.5, 0.2296], ["Ga", 0.6667, 0.8333, 0.2296], ["Ga", 0.5, 0.0, 0.2296], ["Ga", 0.6667, 0.3333, 0.2296], ["Ga", 0.8333, 0.6667, 0.2296], ["Ga", 0.8333, 0.1667, 0.2296], ["N", 0.1667, 0.6667, 0.2438], ["N", 0.3333, 1.0, 0.2438], ["N", 0.1667, 0.1667, 0.2438], ["N", 0.3333, 0.5, 0.2438], ["N", 0.5, 0.8333, 0.2438], ["N", 0.5, 0.3333, 0.2438], ["N", 0.6667, 0.6667, 0.2438], ["N", 0.8333, 1.0, 0.2438], ["N", 0.6667, 0.1667, 0.2438], ["N", 0.8333, 0.5, 0.2438], ["N", 0.0, 0.8333, 0.2438], ["N", 1.0, 0.3333, 0.2438], ["H", 0.3333, 1.0, 0.2663], ["H", 0.1667, 0.1667, 0.2663], ["H", 0.3333, 0.5, 0.2663], ["H", 0.5, 0.8333, 0.2663], ["H", 0.6667, 0.6667, 0.2663], ["H", 0.6667, 0.1667, 0.2663], ["H", 0.8333, 0.5, 0.2663], ["H", 0.0, 0.8333, 0.2663], ["H", 1.0, 0.3333, 0.2663], ["O", 0.5154, 0.0063, 0.6608], ["O", 0.0073, 0.3592, 0.7072], ["O", 0.6849, 0.3344, 0.8611], ["O", 0.0466, 0.0178, 0.6596], ["O", 0.504, 0.3381, 0.9114], ["Be", 0.1516, 0.19, 0.6688], ["O", 0.8582, 0.2197, 0.7577], ["O", 0.829, 0.2059, 0.6611], ["O", 0.4044, 0.0588, 0.9175], ["O", 0.993, 0.5115, 0.9604], ["O", 0.5363, 0.8692, 0.7049], ["Be", 0.1615, 0.5411, 0.8438], ["O", 0.7867, 0.9779, 0.6982], ["O", 0.2306, 0.1088, 0.8132], ["Be", 0.6441, 0.8172, 0.6942], ["O", 0.3836, 0.3761, 0.7127], ["Hf", 0.3009, 0.607, 0.7819], ["Be", 0.2063, 0.0217, 0.843], ["Hf", 0.3208, 0.317, 0.9315], ["O", 0.141, 0.1874, 0.9094], ["Be", 0.4148, 0.3687, 0.6786], ["O", 0.186, 0.2092, 0.7561], ["O", 0.645, 0.4615, 0.7544], ["O", 0.3278, 0.6737, 0.9567], ["O", 0.1632, 0.8177, 0.6599], ["O", 0.0949, 0.8482, 0.8435], ["O", 0.5976, 0.0985, 0.7966], ["O", 0.0362, 0.8379, 0.7047], ["Be", 0.8118, 0.5386, 0.7521], ["Hf", 0.8277, 0.8137, 0.7804], ["O", 0.6223, 0.6711, 0.7764], ["O", 0.4108, 0.4279, 0.7853], ["Hf", 0.6698, 0.4954, 0.8836], ["Hf", 0.1384, 0.489, 0.9364], ["O", 0.9106, 0.1401, 0.8828], ["O", 0.3852, 0.6105, 0.7448], ["Hf", 0.0773, 0.697, 0.8713], ["O", 0.3172, 0.4909, 0.9145], ["O", 0.6511, 0.6819, 0.7082], ["Be", 0.3827, 0.8055, 0.8371], ["O", 0.3167, 0.9897, 0.7016], ["O", 0.5348, 0.4955, 0.6619], ["O", 0.6612, 0.7794, 0.6601], ["Hf", 0.6042, 0.2374, 0.9302], ["Hf", 0.9446, 0.143, 0.9317], ["O", 0.9875, 0.3426, 0.9137], ["O", 0.9411, 0.9644, 0.7468], ["O", 0.6847, 0.1496, 0.9036], ["O", 0.5479, 0.2961, 0.8046], ["Hf", 0.3179, 0.8266, 0.9249], ["Hf", 0.5563, 0.1659, 0.8379], ["Hf", 0.6792, 0.0807, 0.6907], ["Be", 0.3537, 0.0492, 0.9522], ["Be", 0.3397, 0.0413, 0.7341], ["O", 0.79, 0.4281, 0.9123], ["Hf", 0.6027, 0.5096, 0.8064], ["O", 0.3259, 0.1734, 0.9605], ["O", 0.0415, 0.2053, 0.8113], ["O", 0.4485, 0.1766, 0.7502], ["Be", 0.0518, 0.1323, 0.8807], ["O", 0.1225, 0.1639, 0.7034], ["O", 0.0835, 0.0614, 0.856], ["Be", 0.2348, 0.2651, 0.7244], ["O", 0.4587, 0.4859, 0.9594], ["O", 0.0141, 0.4797, 0.8583], ["O", 0.7026, 0.3733, 0.9632], ["Be", 0.6661, 0.6434, 0.6732], ["O", 0.8375, 0.1747, 0.9613], ["O", 0.4914, 0.823, 0.9086], ["O", 0.3369, 0.6859, 0.6587], ["Be", 0.0799, 0.0936, 0.8222], ["Hf", 0.9051, 0.8379, 0.8506], ["Hf", 0.9904, 0.4239, 0.7452], ["O", 0.3641, 0.092, 0.8576], ["O", 0.9639, 0.9482, 0.809], ["Hf", 0.6434, 0.9555, 0.8155], ["O", 0.9315, 0.8652, 0.8956], ["Hf", 0.987, 0.6339, 0.6831], ["O", 0.5102, 0.0828, 0.9636], ["O", 0.8253, 0.6486, 0.6625], ["O", 0.2417, 0.8857, 0.9596], ["Hf", 0.4979, 0.657, 0.9319], ["O", 0.1472, 0.6389, 0.768], ["O", 0.6513, 0.7766, 0.9609], ["O", 0.1743, 0.703, 0.7096], ["O", 0.9095, 0.5495, 0.7221], ["O", 0.314, 0.2378, 0.6594], ["O", 0.444, 0.7819, 0.807], ["Hf", 0.0985, 0.7667, 0.7453], ["O", 0.2251, 0.4884, 0.8214], ["Hf", 0.3563, 0.8238, 0.6866], ["O", 0.6609, 0.1913, 0.7211], ["Hf", 0.6542, 0.2468, 0.7629], ["O", 0.7356, 0.1414, 0.8464], ["Be", 0.1763, 0.9217, 0.6852], ["O", 0.7878, 0.6881, 0.8174], ["O", 0.2385, 0.7003, 0.8478], ["Hf", 0.9708, 0.1384, 0.7701], ["Hf", 0.9608, 0.9745, 0.7026], ["O", 0.907, 0.7027, 0.7618], ["O", 0.1518, 0.3245, 0.9589], ["O", 0.7728, 0.9551, 0.9193], ["O", 0.996, 0.4882, 0.6588], ["Be", 0.3272, 0.0237, 0.8879], ["Be", 0.9957, 0.3386, 0.6733], ["O", 0.1065, 0.299, 0.6576], ["Hf", 0.8333, 0.8108, 0.9329], ["O", 0.7702, 0.9727, 0.7837], ["Be", 0.1284, 0.3579, 0.8048], ["O", 0.5003, 0.9435, 0.8511], ["O", 0.8681, 0.639, 0.8696], ["Hf", 0.5244, 0.5483, 0.7389], ["O", 0.1224, 0.3942, 0.7719], ["O", 0.2165, 0.872, 0.8932], ["O", 0.851, 0.6562, 0.9564], ["O", 0.5618, 0.4954, 0.8487], ["O", 0.158, 0.6431, 0.9096], ["O", 0.2296, 0.9521, 0.7575], ["Be", 0.843, 0.4996, 0.9473], ["O", 0.8345, 0.4268, 0.7708], ["Hf", 0.3411, 0.2199, 0.7804], ["Hf", 0.6793, 0.9788, 0.8838], ["Hf", 0.8541, 0.3084, 0.8785], ["O", 0.9671, 0.9897, 0.9576], ["O", 0.6523, 0.648, 0.9092], ["O", 0.7265, 0.887, 0.8493]]}, "structure_after_r2scan": {"lattice_angstrom": [[9.567, 5.524, 0.0], [-9.567, 5.524, 0.0], [0.0, 0.0, 45.242]], "sites_fractional": [["Ga", 0.0025, 0.4978, 0.6185], ["Ga", 0.1668, 0.8322, 0.6195], ["Ga", 0.001, 0.9993, 0.6197], ["Ga", 0.1613, 0.3313, 0.6194], ["Ga", 0.3338, 0.6653, 0.6197], ["Ga", 0.3288, 0.1736, 0.6218], ["Ga", 0.5023, 0.4994, 0.6217], ["Ga", 0.6638, 0.8261, 0.6217], ["Ga", 0.5006, 0.9989, 0.6205], ["Ga", 0.6672, 0.3328, 0.6129], ["Ga", 0.8314, 0.6651, 0.6212], ["Ga", 0.836, 0.1699, 0.6212], ["N", 0.1671, 0.6665, 0.6051], ["N", 0.3337, 0.005, 0.608], ["N", 0.1644, 0.1663, 0.6045], ["N", 0.3344, 0.4969, 0.6069], ["N", 0.5021, 0.8337, 0.6059], ["N", 0.4996, 0.3322, 0.6059], ["N", 0.6667, 0.6628, 0.6056], ["N", 0.8308, 0.9987, 0.6078], ["N", 0.6665, 0.1651, 0.6057], ["N", 0.8345, 0.5007, 0.6057], ["N", 0.9981, 0.83, 0.6062], ["N", 0.9968, 0.3321, 0.6042], ["Ga", 0.1673, 0.6669, 0.5625], ["Ga", 0.3335, 0.0013, 0.5637], ["Ga", 0.1663, 0.1666, 0.5625], ["Ga", 0.3335, 0.4995, 0.5634], ["Ga", 0.5008, 0.8332, 0.5631], ["Ga", 0.4978, 0.3332, 0.5623], ["Ga", 0.6667, 0.6663, 0.5631], ["Ga", 0.8327, 0.9995, 0.5639], ["Ga", 0.6669, 0.1646, 0.5622], ["Ga", 0.8352, 0.5022, 0.5621], ["Ga", 0.9996, 0.833, 0.5631], ["Ga", 0.9997, 0.3328, 0.5621], ["N", 0.0, 0.5, 0.5486], ["N", 0.1667, 0.8333, 0.5486], ["N", 0.0, 0.0, 0.5486], ["N", 0.1667, 0.3333, 0.5486], ["N", 0.3333, 0.6667, 0.5486], ["N", 0.3333, 0.1667, 0.5486], ["N", 0.5, 0.5, 0.5486], ["N", 0.6667, 0.8333, 0.5486], ["N", 0.5, 0.0, 0.5486], ["N", 0.6667, 0.3333, 0.5486], ["N", 0.8333, 0.6667, 0.5486], ["N", 0.8333, 0.1667, 0.5486], ["Ga", 0.0, 0.5, 0.5053], ["Ga", 0.1667, 0.8333, 0.5053], ["Ga", 0.0, 0.0, 0.5053], ["Ga", 0.1667, 0.3333, 0.5053], ["Ga", 0.3333, 0.6667, 0.5053], ["Ga", 0.3333, 0.1667, 0.5053], ["Ga", 0.5, 0.5, 0.5053], ["Ga", 0.6667, 0.8333, 0.5053], ["Ga", 0.5, 0.0, 0.5053], ["Ga", 0.6667, 0.3333, 0.5053], ["Ga", 0.8333, 0.6667, 0.5053], ["Ga", 0.8333, 0.1667, 0.5053], ["N", 0.1667, 0.6667, 0.4912], ["N", 0.3333, 1.0, 0.4912], ["N", 0.1667, 0.1667, 0.4912], ["N", 0.3333, 0.5, 0.4912], ["N", 0.5, 0.8333, 0.4912], ["N", 0.5, 0.3333, 0.4912], ["N", 0.6667, 0.6667, 0.4912], ["N", 0.8333, 1.0, 0.4912], ["N", 0.6667, 0.1667, 0.4912], ["N", 0.8333, 0.5, 0.4912], ["N", 0.0, 0.8333, 0.4912], ["N", 1.0, 0.3333, 0.4912], ["Ga", 0.1667, 0.6667, 0.4479], ["Ga", 0.3333, 1.0, 0.4479], ["Ga", 0.1667, 0.1667, 0.4479], ["Ga", 0.3333, 0.5, 0.4479], ["Ga", 0.5, 0.8333, 0.4479], ["Ga", 0.5, 0.3333, 0.4479], ["Ga", 0.6667, 0.6667, 0.4479], ["Ga", 0.8333, 1.0, 0.4479], ["Ga", 0.6667, 0.1667, 0.4479], ["Ga", 0.8333, 0.5, 0.4479], ["Ga", 0.0, 0.8333, 0.4479], ["Ga", 1.0, 0.3333, 0.4479], ["N", 0.0, 0.5, 0.4338], ["N", 0.1667, 0.8333, 0.4338], ["N", 0.0, 0.0, 0.4338], ["N", 0.1667, 0.3333, 0.4338], ["N", 0.3333, 0.6667, 0.4338], ["N", 0.3333, 0.1667, 0.4338], ["N", 0.5, 0.5, 0.4338], ["N", 0.6667, 0.8333, 0.4338], ["N", 0.5, 0.0, 0.4338], ["N", 0.6667, 0.3333, 0.4338], ["N", 0.8333, 0.6667, 0.4338], ["N", 0.8333, 0.1667, 0.4338], ["Ga", 0.0, 0.5, 0.3905], ["Ga", 0.1667, 0.8333, 0.3905], ["Ga", 0.0, 0.0, 0.3905], ["Ga", 0.1667, 0.3333, 0.3905], ["Ga", 0.3333, 0.6667, 0.3905], ["Ga", 0.3333, 0.1667, 0.3905], ["Ga", 0.5, 0.5, 0.3905], ["Ga", 0.6667, 0.8333, 0.3905], ["Ga", 0.5, 0.0, 0.3905], ["Ga", 0.6667, 0.3333, 0.3905], ["Ga", 0.8333, 0.6667, 0.3905], ["Ga", 0.8333, 0.1667, 0.3905], ["N", 0.1667, 0.6667, 0.3764], ["N", 0.3333, 1.0, 0.3764], ["N", 0.1667, 0.1667, 0.3764], ["N", 0.3333, 0.5, 0.3764], ["N", 0.5, 0.8333, 0.3764], ["N", 0.5, 0.3333, 0.3764], ["N", 0.6667, 0.6667, 0.3764], ["N", 0.8333, 1.0, 0.3764], ["N", 0.6667, 0.1667, 0.3764], ["N", 0.8333, 0.5, 0.3764], ["N", 0.0, 0.8333, 0.3764], ["N", 1.0, 0.3333, 0.3764], ["H", 0.3333, 1.0, 0.3538], ["H", 0.1667, 0.1667, 0.3538], ["H", 0.3333, 0.5, 0.3538], ["H", 0.5, 0.8333, 0.3538], ["H", 0.6667, 0.6667, 0.3538], ["H", 0.6667, 0.1667, 0.3538], ["H", 0.8333, 0.5, 0.3538], ["H", 0.0, 0.8333, 0.3538], ["H", 1.0, 0.3333, 0.3538], ["Ga", 0.9981, 0.5001, 0.0012], ["Ga", 0.1747, 0.8386, 0.999], ["Ga", 0.9964, 0.9977, 0.9985], ["Ga", 0.1645, 0.3319, 0.0006], ["Ga", 0.3338, 0.6696, 0.9993], ["Ga", 0.3323, 0.1687, 0.0018], ["Ga", 0.4988, 0.4987, 0.9994], ["Ga", 0.6664, 0.8284, 0.9997], ["Ga", 0.5056, 0.012, 0.0013], ["Ga", 0.6697, 0.3352, 0.0026], ["Ga", 0.8354, 0.6624, 0.9983], ["Ga", 0.8332, 0.167, 0.0009], ["N", 0.1683, 0.6694, 0.0135], ["N", 0.3347, 0.0037, 0.0156], ["N", 0.1623, 0.1644, 0.014], ["N", 0.3324, 0.5021, 0.0138], ["N", 0.5014, 0.8375, 0.0125], ["N", 0.5, 0.3344, 0.0145], ["N", 0.6684, 0.662, 0.014], ["N", 0.8308, 0.9963, 0.0141], ["N", 0.6718, 0.171, 0.0162], ["N", 0.8362, 0.5031, 0.0157], ["N", 0.003, 0.8334, 0.0121], ["N", 0.0011, 0.3349, 0.0148], ["Ga", 0.1671, 0.6674, 0.057], ["Ga", 0.3332, 0.0002, 0.0579], ["Ga", 0.1654, 0.1659, 0.0573], ["Ga", 0.3332, 0.5004, 0.057], ["Ga", 0.5004, 0.834, 0.0567], ["Ga", 0.5, 0.3339, 0.0575], ["Ga", 0.6673, 0.6655, 0.057], ["Ga", 0.833, 0.9993, 0.057], ["Ga", 0.6676, 0.1672, 0.0583], ["Ga", 0.8341, 0.5013, 0.0579], ["Ga", 0.0004, 0.8332, 0.0562], ["Ga", 0.0001, 0.3336, 0.0575], ["N", 0.0, 0.5, 0.0716], ["N", 0.1667, 0.8333, 0.0716], ["N", 0.0, 0.0, 0.0716], ["N", 0.1667, 0.3333, 0.0716], ["N", 0.3333, 0.6667, 0.0716], ["N", 0.3333, 0.1667, 0.0716], ["N", 0.5, 0.5, 0.0716], ["N", 0.6667, 0.8333, 0.0716], ["N", 0.5, 0.0, 0.0716], ["N", 0.6667, 0.3333, 0.0716], ["N", 0.8333, 0.6667, 0.0716], ["N", 0.8333, 0.1667, 0.0716], ["Ga", 0.0, 0.5, 0.1148], ["Ga", 0.1667, 0.8333, 0.1148], ["Ga", 0.0, 0.0, 0.1148], ["Ga", 0.1667, 0.3333, 0.1148], ["Ga", 0.3333, 0.6667, 0.1148], ["Ga", 0.3333, 0.1667, 0.1148], ["Ga", 0.5, 0.5, 0.1148], ["Ga", 0.6667, 0.8333, 0.1148], ["Ga", 0.5, 0.0, 0.1148], ["Ga", 0.6667, 0.3333, 0.1148], ["Ga", 0.8333, 0.6667, 0.1148], ["Ga", 0.8333, 0.1667, 0.1148], ["N", 0.1667, 0.6667, 0.129], ["N", 0.3333, 1.0, 0.129], ["N", 0.1667, 0.1667, 0.129], ["N", 0.3333, 0.5, 0.129], ["N", 0.5, 0.8333, 0.129], ["N", 0.5, 0.3333, 0.129], ["N", 0.6667, 0.6667, 0.129], ["N", 0.8333, 1.0, 0.129], ["N", 0.6667, 0.1667, 0.129], ["N", 0.8333, 0.5, 0.129], ["N", 0.0, 0.8333, 0.129], ["N", 1.0, 0.3333, 0.129], ["Ga", 0.1667, 0.6667, 0.1722], ["Ga", 0.3333, 1.0, 0.1722], ["Ga", 0.1667, 0.1667, 0.1722], ["Ga", 0.3333, 0.5, 0.1722], ["Ga", 0.5, 0.8333, 0.1722], ["Ga", 0.5, 0.3333, 0.1722], ["Ga", 0.6667, 0.6667, 0.1722], ["Ga", 0.8333, 1.0, 0.1722], ["Ga", 0.6667, 0.1667, 0.1722], ["Ga", 0.8333, 0.5, 0.1722], ["Ga", 0.0, 0.8333, 0.1722], ["Ga", 1.0, 0.3333, 0.1722], ["N", 0.0, 0.5, 0.1864], ["N", 0.1667, 0.8333, 0.1864], ["N", 0.0, 0.0, 0.1864], ["N", 0.1667, 0.3333, 0.1864], ["N", 0.3333, 0.6667, 0.1864], ["N", 0.3333, 0.1667, 0.1864], ["N", 0.5, 0.5, 0.1864], ["N", 0.6667, 0.8333, 0.1864], ["N", 0.5, 0.0, 0.1864], ["N", 0.6667, 0.3333, 0.1864], ["N", 0.8333, 0.6667, 0.1864], ["N", 0.8333, 0.1667, 0.1864], ["Ga", 0.0, 0.5, 0.2296], ["Ga", 0.1667, 0.8333, 0.2296], ["Ga", 0.0, 0.0, 0.2296], ["Ga", 0.1667, 0.3333, 0.2296], ["Ga", 0.3333, 0.6667, 0.2296], ["Ga", 0.3333, 0.1667, 0.2296], ["Ga", 0.5, 0.5, 0.2296], ["Ga", 0.6667, 0.8333, 0.2296], ["Ga", 0.5, 0.0, 0.2296], ["Ga", 0.6667, 0.3333, 0.2296], ["Ga", 0.8333, 0.6667, 0.2296], ["Ga", 0.8333, 0.1667, 0.2296], ["N", 0.1667, 0.6667, 0.2438], ["N", 0.3333, 1.0, 0.2438], ["N", 0.1667, 0.1667, 0.2438], ["N", 0.3333, 0.5, 0.2438], ["N", 0.5, 0.8333, 0.2438], ["N", 0.5, 0.3333, 0.2438], ["N", 0.6667, 0.6667, 0.2438], ["N", 0.8333, 1.0, 0.2438], ["N", 0.6667, 0.1667, 0.2438], ["N", 0.8333, 0.5, 0.2438], ["N", 0.0, 0.8333, 0.2438], ["N", 1.0, 0.3333, 0.2438], ["H", 0.3333, 1.0, 0.2663], ["H", 0.1667, 0.1667, 0.2663], ["H", 0.3333, 0.5, 0.2663], ["H", 0.5, 0.8333, 0.2663], ["H", 0.6667, 0.6667, 0.2663], ["H", 0.6667, 0.1667, 0.2663], ["H", 0.8333, 0.5, 0.2663], ["H", 0.0, 0.8333, 0.2663], ["H", 1.0, 0.3333, 0.2663], ["O", 0.516, 0.9992, 0.661], ["O", 0.0068, 0.3541, 0.7076], ["O", 0.6798, 0.3211, 0.8617], ["O", 0.0408, 0.0173, 0.6592], ["O", 0.5016, 0.3297, 0.9114], ["Be", 0.15, 0.1861, 0.6691], ["O", 0.8555, 0.2108, 0.7582], ["O", 0.8281, 0.2018, 0.6612], ["O", 0.4027, 0.0504, 0.9173], ["O", 0.991, 0.5031, 0.9602], ["O", 0.5385, 0.8641, 0.7056], ["Be", 0.1578, 0.5312, 0.8438], ["O", 0.7887, 0.9743, 0.6985], ["O", 0.2285, 0.1007, 0.8133], ["Be", 0.6482, 0.8157, 0.6945], ["O", 0.3848, 0.37, 0.7128], ["Hf", 0.301, 0.5916, 0.7822], ["Be", 0.2037, 0.0115, 0.843], ["Hf", 0.3189, 0.3084, 0.9311], ["O", 0.1381, 0.1783, 0.9095], ["Be", 0.4141, 0.3648, 0.6787], ["O", 0.1878, 0.2016, 0.7563], ["O", 0.6454, 0.457, 0.755], ["O", 0.3251, 0.6661, 0.9568], ["O", 0.1649, 0.813, 0.6603], ["O", 0.0931, 0.8384, 0.8433], ["O", 0.596, 0.0891, 0.7966], ["O", 0.0384, 0.8331, 0.7052], ["Be", 0.8126, 0.5324, 0.7526], ["Hf", 0.827, 0.8059, 0.78], ["O", 0.6208, 0.665, 0.7763], ["O", 0.4083, 0.4221, 0.7857], ["Hf", 0.6675, 0.4863, 0.8835], ["Hf", 0.1355, 0.4796, 0.9358], ["O", 0.9082, 0.1301, 0.8826], ["O", 0.384, 0.6007, 0.7445], ["Hf", 0.075, 0.6876, 0.871], ["O", 0.3149, 0.4822, 0.9145], ["O", 0.6545, 0.6793, 0.7082], ["Be", 0.3796, 0.7936, 0.8367], ["O", 0.3206, 0.9823, 0.7027], ["O", 0.5349, 0.4918, 0.662], ["O", 0.6608, 0.7762, 0.6603], ["Hf", 0.6033, 0.2285, 0.9299], ["Hf", 0.9406, 0.1333, 0.9315], ["O", 0.9844, 0.333, 0.9137], ["O", 0.9419, 0.9585, 0.7466], ["O", 0.6841, 0.1392, 0.9039], ["O", 0.5463, 0.2884, 0.8048], ["Hf", 0.3151, 0.8182, 0.9248], ["Hf", 0.553, 0.1548, 0.8378], ["Hf", 0.6802, 0.0756, 0.6911], ["Be", 0.3529, 0.0421, 0.952], ["Be", 0.3416, 0.0331, 0.7352], ["O", 0.788, 0.4193, 0.9123], ["Hf", 0.6019, 0.5024, 0.8061], ["O", 0.324, 0.1658, 0.9604], ["O", 0.0376, 0.195, 0.8121], ["O", 0.4484, 0.1701, 0.7506], ["Be", 0.0488, 0.1215, 0.8808], ["O", 0.1239, 0.1587, 0.7036], ["O", 0.0809, 0.0506, 0.8561], ["Be", 0.2368, 0.2583, 0.7246], ["O", 0.4553, 0.4778, 0.9594], ["O", 0.0105, 0.4691, 0.8582], ["O", 0.7008, 0.3648, 0.9631], ["Be", 0.6666, 0.6402, 0.6732], ["O", 0.8341, 0.1656, 0.9612], ["O", 0.4883, 0.8135, 0.9085], ["O", 0.3365, 0.6775, 0.659], ["Be", 0.0773, 0.084, 0.8224], ["Hf", 0.9024, 0.8275, 0.8502], ["Hf", 0.9888, 0.4154, 0.7459], ["O", 0.3606, 0.0803, 0.8575], ["O", 0.9625, 0.9397, 0.8088], ["Hf", 0.64, 0.9439, 0.8152], ["O", 0.9293, 0.8536, 0.8954], ["Hf", 0.9864, 0.6287, 0.6838], ["O", 0.5082, 0.0757, 0.9635], ["O", 0.8256, 0.646, 0.6627], ["O", 0.2404, 0.879, 0.9596], ["Hf", 0.4953, 0.6486, 0.9317], ["O", 0.1487, 0.627, 0.7679], ["O", 0.6474, 0.7691, 0.9608], ["O", 0.1744, 0.6978, 0.7097], ["O", 0.9102, 0.5438, 0.7226], ["O", 0.3129, 0.234, 0.6595], ["O", 0.4411, 0.7687, 0.807], ["Hf", 0.1003, 0.7573, 0.7463], ["O", 0.2216, 0.4761, 0.8222], ["Hf", 0.3585, 0.8157, 0.6871], ["O", 0.662, 0.1873, 0.7211], ["Hf", 0.6536, 0.2389, 0.7632], ["O", 0.7308, 0.1291, 0.8463], ["Be", 0.1801, 0.9112, 0.687], ["O", 0.787, 0.6792, 0.8167], ["O", 0.2354, 0.6905, 0.8476], ["Hf", 0.97, 0.1305, 0.7705], ["Hf", 0.9627, 0.9692, 0.7026], ["O", 0.9083, 0.6956, 0.7621], ["O", 0.1499, 0.3175, 0.9591], ["O", 0.7703, 0.9445, 0.9189], ["O", 0.9958, 0.4843, 0.6591], ["Be", 0.3239, 0.014, 0.8879], ["Be", 0.9967, 0.3353, 0.6738], ["O", 0.1076, 0.2977, 0.658], ["Hf", 0.8309, 0.8017, 0.9324], ["O", 0.7697, 0.9647, 0.7839], ["Be", 0.1243, 0.347, 0.8055], ["O", 0.496, 0.9318, 0.8507], ["O", 0.8644, 0.628, 0.8688], ["Hf", 0.5258, 0.5434, 0.7384], ["O", 0.1189, 0.3813, 0.7724], ["O", 0.2124, 0.8628, 0.8933], ["O", 0.8488, 0.6484, 0.9566], ["O", 0.5613, 0.4874, 0.8486], ["O", 0.1567, 0.6343, 0.9093], ["O", 0.2328, 0.9419, 0.7585], ["Be", 0.8406, 0.4905, 0.9472], ["O", 0.8334, 0.4197, 0.7711], ["Hf", 0.3409, 0.213, 0.7811], ["Hf", 0.6745, 0.9675, 0.8836], ["Hf", 0.8519, 0.2973, 0.8781], ["O", 0.9638, 0.9813, 0.9577], ["O", 0.6497, 0.6384, 0.9093], ["O", 0.7244, 0.8768, 0.8492]]}, "definitions": "The barrier for holes is the channel's valence edge less the insulator's, and that for electrons is the insulator's conduction edge less the channel's. By our own rule, the glass's valence edge passes over one filled level for every 20 anions, which in oxides usually puts it 0.2 to 0.7 eV under the highest, and with nitrogen can put it further. Its conduction edge passes over up to as many empty levels that are spread over fewer than ten atoms.", "run_times": ["r²SCAN and HSE06 on the channel's crystal (4 atoms): 11 s on 16 vCPUs (Intel Xeon).", "melt, quench and vibrations of the glass with PET-MAD, 6 runs (112 atoms): 1,056 to 1,323 s each on 4 vCPUs (Intel Xeon).", "r²SCAN relaxation of the glass in the DFT code, 6 runs (112 atoms): 329 to 565 s each on 16 vCPUs (Intel Xeon).", "levels of the glass in the DFT code, once with HSE06 and twice with dielectric-dependent PBE0, 6 runs (112 atoms): 555 to 1,049 s each on 16 vCPUs (Intel Xeon).", "melt and quench of the insulator on the channel with PET-MAD, 10 runs (294 atoms): 587 to 2,249 s each on 16 vCPUs (AMD EPYC, Intel Xeon).", "r²SCAN relaxation of the stack in the DFT code, 10 runs (384 atoms): 339 to 1,021 s each on 16 vCPUs (Intel Xeon)."]}